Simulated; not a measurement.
{"formula": "LaFeIrO6", "space_group": "P312", "property": "band gap", "method": {"name": "HSE06, without phonons or spin–orbit coupling", "program": "dft", "known_error": "In our tests on 44 magnetic insulators of 3d metals, HSE06 missed the measured gap, mostly an edge of absorption, by 0.7 eV on average, and was usually too wide."}, "notes": ["Whether the gap is direct is judged in the zone of the magnetic cell, which is twice as large as the crystal's primitive cell and folds its bands.", "Spin–orbit coupling, which is left out, may change this gap.", "An atomic sphere holds only a third to three quarters of a 4d or 5d ion's spin.", "The remaining notes are on the crystal's structure and ground state.", "The magnetic orders were compared without spin–orbit coupling, which is strong on Ir, and can change which is lowest.", "r²SCAN+U can choose the wrong magnetic order, or give one to a crystal that really has none."], "caution": "Some of these results are doubtful; see the notes after them.", "structure": {"cell": {"a": 5.201, "c": 5.139}, "sites": [["La", "1a", 0, 0, 0], ["Fe", "1d", "1/3", "2/3", 0.5], ["Ir", "1f", "2/3", "1/3", 0.5], ["O", "6l", -0.0116, 0.3651, 0.7093]], "relaxed_in": "r²SCAN+U (U = 2.5 eV on Fe)", "starting_structure": "a guess, made by putting other elements into another crystal's structure, and relaxing or resizing it with learned potentials"}, "values": {"band_gap_eV": 1.54, "gap_type": "direct", "least_direct_gap_eV": 1.54, "band_gap_with_spin_orbit_eV": null, "sizes_of_the_largest_moments_within_atomic_spheres_μB": {"Fe": 4.0, "Ir": 1.23}}, "ground_state": {"method": "r²SCAN+U", "program": "dft", "energy_above_hull_meV_per_atom": 10, "band_gap_eV": 0.62, "band_gap_with_spin_orbit_eV": 0.55, "magnetic_order": "antiferromagnetic"}, "notes_on_the_results": {"notes": ["HSE06 can hold up moments and open a false gap in a compound of a 4d or 5d metal that is really a metal, as many ruthenates and molybdates are.", "HSE06 with spin–orbit coupling isn't set up here for magnets. The change that the coupling makes in r²SCAN+U would leave a gap of 1.47 eV, but what it does to this partly filled shell there needn't hold in HSE06."]}, "run_times": {"this_property": ["HSE06 single point with band energies (18 atoms, 32 k-points, bands at 4 k-points, spin-polarised): 76 s on 16 vCPUs (AMD EPYC)."]}}